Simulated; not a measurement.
{"formula": "BaTi(BO3)2", "space_group": "R-3", "property": "Seebeck coefficient against doping and temperature", "of": {"carriers": "holes"}, "method": {"name": "Boltzmann equation at a constant relaxation time, on HSE06's bands with spin–orbit coupling, as our own script fitted them to its levels and r²SCAN's", "program": "The DFT code and BoltzTraP2 26.3.1"}, "notes": ["BoltzTraP2 interpolated the bands from 78 k-points that symmetry leaves distinct, and misses further points near the edges by about 1 meV.", "Each mass is that of one parabolic band with as many holes and the same conductivity or Seebeck coefficient.", "While one sign of carrier conducts, the coefficient depends on how the relaxation time changes with energy, and not on its length. The second set of values has scattering in proportion to the density of states, which in doped crystals missed measurements by more, nearly always falling short, and sometimes had the wrong sign.", "Doping only moves the Fermi level in the static crystal's bands, which is crude at 10²¹ per cm³. Phonon drag and polarons are left out, and whether the crystal can be so doped or so heated isn't calculated.", "The remaining notes are on the crystal's structure and ground state.", "The gap in r²SCAN is typically 20 to 30% too narrow, by our tests."], "caution": "Some of these results are doubtful; see the notes after them.", "values": {"net_doping_per_cm3": [1e+18, 1e+19, 1e+20, 1e+21], "seebeck_coefficient_microvolt_per_K": {"300 K": [635, 437, 245, 84], "600 K": [720, 522, 325, 139], "900 K": [766, 568, 370, 180]}, "seebeck_coefficient_with_scattering_by_density_of_states_microvolt_per_K": {"300 K": [575, 378, 191, 69], "600 K": [677, 479, 285, 113], "900 K": [726, 527, 330, 142]}, "seebeck_coefficient_by_axis_microvolt_per_K": {"a": {"300 K": [638, 440, 248, 85], "600 K": [722, 524, 327, 140], "900 K": [767, 568, 371, 179]}, "c": {"300 K": [570, 372, 172, -35], "600 K": [643, 445, 248, 114], "900 K": [759, 562, 370, 243]}}, "conductivity_over_relaxation_time_1e18_per_ohm_m_s": {"300 K": [0.012, 0.12, 1.2, 11], "600 K": [0.011, 0.11, 1.1, 10], "900 K": [0.0099, 0.099, 0.99, 9.3]}, "conductivity_over_relaxation_time_by_axis_1e18_per_ohm_m_s": {"a": {"300 K": [0.017, 0.17, 1.7, 16], "600 K": [0.016, 0.16, 1.6, 15], "900 K": [0.015, 0.15, 1.5, 14]}, "c": {"300 K": [0.0017, 0.017, 0.15, 0.36], "600 K": [0.00082, 0.0081, 0.075, 0.37], "900 K": [0.0006, 0.0059, 0.057, 0.46]}}, "fermi_level_below_the_valence_band_top_eV": {"300 K": [-0.13, -0.07, 0.0, 0.11], "600 K": [-0.31, -0.19, -0.07, 0.09], "900 K": [-0.51, -0.33, -0.15, 0.06]}, "conductivity_mass_in_electron_masses": {"300 K": [2.3, 2.3, 2.4, 2.7], "600 K": [2.6, 2.6, 2.6, 2.8], "900 K": [2.8, 2.8, 2.9, 3.0]}, "seebeck_mass_in_electron_masses": {"300 K": [3.0, 3.0, 3.0, 2.9], "600 K": [2.9, 2.9, 2.9, 2.8], "900 K": [2.8, 2.8, 2.8, 2.7]}, "highest_power_factor_over_relaxation_time_1e10_W_per_m_K2_s": {"300 K": 9.1, "600 K": 20, "900 K": 30}, "doping_at_that_power_factor_per_cm3": {"300 K": 4e+20, "600 K": 7e+20, "900 K": 1e+21}, "seebeck_coefficient_at_that_power_factor_microvolt_per_K": {"300 K": 147, "600 K": 162, "900 K": 180}, "gap_of_these_bands_eV": 4.24}, "structure": {"cell": {"a": 5.039, "c": 16.418}, "sites": [["Ba", "3a", 0, 0, 0], ["Ti", "3b", 0, 0, 0.5], ["B", "6c", 0, 0, 0.2339], ["O", "18f", 0.0239, 0.4671, 0.9035]], "relaxed_in": "r²SCAN", "starting_structure": "a measured one from the Crystallography Open Database"}, "ground_state": {"method": "r²SCAN", "program": "dft", "energy_above_hull_meV_per_atom": 0, "magnetic_order": "none"}, "notes_on_the_results": {"notes": ["The bands are r²SCAN's, corrected by a fit to HSE06's own levels at 56 k-points. Near the edges the fit misses a point that is left out of it by about 2 meV, on average.", "The bands have a gap of 4.24 eV, against a gap of 2.91 eV in r²SCAN with spin–orbit coupling.", "Within 0.3 eV of their top, the valence bands have maxima at the zone-boundary point k = (0, 0, 1.5) (one valley). Here k is in the reciprocal axes of the conventional cell. Valleys with a barrier of under 15 meV between them count as one.", "The values without an axis are for grains of all orientations side by side. It can conduct under 5% as well along c as it does at best, so the coefficient there is of little use.", "The highest power factor is sought among the dopings of 10¹⁷ to 10²¹ per cm³ that give the coefficient the carriers' own sign, and leave the Fermi level within 0.5 eV of the gap. At 900 K it is still rising at one of those limits."], "on_the_method": {"known_error": "In our only tests with gaps over 1 eV in r²SCAN, on three oxides and TiCoSb, whose gaps reach 2.2 eV, it fell short of all 14 measured coefficients, typically by a third."}}, "run_times": {"this_property": ["r²SCAN+SOC single point with band energies, 3 runs (10 atoms, 81 k-points): from 6 s (bands at 10 k-points) to 13 s (bands at 70 k-points) on 16 vCPUs (AMD EPYC), summing to 29 s.", "r²SCAN+SOC single point with band energies (10 atoms, 81 k-points, bands at 5 k-points): 16 s on 4 vCPUs (AMD EPYC).", "Gaussian-process model of a hybrid's correction to the bands, 3 runs: 1 s each on 4 vCPUs (Intel Xeon), summing to 3 s.", "HSE06+SOC single point with band energies, 2 runs (10 atoms, 50 k-points, light settings): 56 s (bands at 20 k-points) and 86 s (bands at 26 k-points) on 16 vCPUs (AMD EPYC).", "BoltzTraP2, band interpolation and Boltzmann transport (10 atoms, 9 bands, 78 irreducible k-points): 6 s on 4 vCPUs (Intel Xeon).", "BoltzTraP2, band interpolation and search for valleys (10 atoms, 9 bands, 78 irreducible k-points): 2 s on 4 vCPUs (Intel Xeon).", "Together these used 47 vCPU-minutes."]}}